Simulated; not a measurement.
{"formula": "LaZnSbO", "space_group": "P4/nmm", "property": "electric field gradients and quadrupole couplings", "method": {"name": "r²SCAN", "program": "dft", "known_error": "In our tests on 74 crystals, 83 quadrupole couplings of various elements lay typically 10% from the measured ones, and within 25% four times in five, though small ones can be far off."}, "notes": ["The gradients are for atoms at rest. Vzz is the tensor's principal value of largest size. A coupling is the size of eQVzz/h, for the isotope's tabulated quadrupole moment Q (Stone, IAEA, INDC(NDS)-0833, 2021).", "Spin–orbit coupling is left out, which can move the gradients at and beside Sb. In our tests it moved some heavy elements' by next to nothing, and Bi's in Bi₂Se₃ by over half.", "The remaining notes are on the crystal's structure and ground state.", "With spin–orbit coupling a gap in r²SCAN is usually too narrow, so it needn't be nearer the real one than the gap without."], "caution": "The crystal's structure or ground state is in some doubt; see the notes after the results.", "values": {"sites": {"La": {"Vzz_1e21_V_per_m2": 12.0, "asymmetry": 0.0, "isotope": "139La", "quadrupole_coupling_size_MHz": 59.5, "highest_NQR_line_MHz": 12.8}, "Zn": {"Vzz_1e21_V_per_m2": -1.19, "asymmetry": 0.0, "isotope": "67Zn", "quadrupole_coupling_size_MHz": 3.51, "highest_NQR_line_MHz": 1.05}, "Sb": {"Vzz_1e21_V_per_m2": 2.38, "asymmetry": 0.0, "Vzz_axis": "along c", "isotope": "121Sb", "quadrupole_coupling_size_MHz": 31.2, "highest_NQR_line_MHz": 9.36}, "O": {"Vzz_1e21_V_per_m2": 0.076, "asymmetry": 0.0, "isotope": "17O", "quadrupole_coupling_size_MHz": 0.047, "highest_NQR_line_MHz": 0.014}}}, "structure": {"origin_choice": 2, "cell": {"a": 4.227, "c": 9.605}, "sites": [["La", "2c", 0.25, 0.25, 0.3797], ["Zn", "2a", 0.75, 0.25, 0], ["Sb", "2c", 0.25, 0.25, 0.8226], ["O", "2b", 0.75, 0.25, 0.5]], "relaxed_in": "r²SCAN", "starting_structure": "a calculated one from the Materials Project"}, "ground_state": {"method": "r²SCAN", "program": "dft", "energy_above_hull_meV_per_atom": 0, "magnetic_order": "none"}, "notes_on_the_results": {"notes": ["By Löwdin's projections, Sb's p orbital along the axis of Vzz holds 1.46 electrons, and the two across it 1.47 each on average. These counts move charge from anions to cations, so they compare only between sites with like neighbours, and to about 0.03 electron. So small an imbalance says little about the gradient.", "The remaining notes are on the crystal's structure and ground state.", "In r²SCAN, a gap as narrow as this crystal's is often half the real one, or less."]}, "run_times": {"this_property": ["r²SCAN single point with electric field gradients (8 atoms, 256 k-points): 10 s on 4 vCPUs (Intel Xeon).", "r²SCAN single point (8 atoms, 256 k-points): 6 s on 4 vCPUs (AMD EPYC).", "Together these used 64 vCPU-seconds."]}}